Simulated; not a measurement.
{"formula": "PtAl", "space_group": "C2/m", "property": "Bader charges", "method": {"name": "r²SCAN, with Bader's analysis of the density", "program": "our DFT code", "known_error": "In our tests on over 100 crystals, our DFT code's and VASP's mean charges of an element differed by 0.01 e in the median, and by about 0.3 e at most, in perchlorates, where our DFT code's match a calculation with all the electrons."}, "notes": ["A Bader charge is not an oxidation state: in a salt it's usually smaller, and in an alloy it also counts how the atoms share the space.", "Our own script averages the atoms' charges, and gives any maximum of the density on a bond between two like atoms of a non-metal or metalloid to those atoms.", "Electrons between the atoms, as in an electride, count as an atom's unless the density has a maximum there.", "The values leave out spin–orbit coupling."], "values": {"mean_charges_e": {"Pt": -2.13, "Al": 2.13}, "mean_basin_volumes_Å3": {"Pt": 24.0, "Al": 5.2}}, "structure": {"cell": {"a": 8.997, "b": 3.188, "c": 4.242, "beta": 106.14}, "sites": [["Pt", "4i", 0.1171, 0, 0.3058], ["Al", "4i", 0.3808, 0, 0.1834]], "relaxed_in": "r²SCAN", "starting_structure": "a calculated one from the Alexandria database"}, "ground_state": {"method": "r²SCAN", "program": "our DFT code", "energy_above_hull_meV_per_atom": 76, "magnetic_order": "none"}, "notes_on_the_results": {"notes": ["The remaining notes are on the crystal's structure and ground state.", "The crystal lies 76 meV per atom above another structure of this formula, one from the Materials Project in space group P2_13."]}, "run_times": {"this_property": ["Our DFT code, r²SCAN single point with Bader charges (4 atoms, 3,920 k-points): 12 s on 16 vCPUs (Intel Xeon)."]}}